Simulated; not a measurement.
{"formula": "TiOs", "space_group": "Pm-3m", "property": "relaxed structure and ground state", "method": {"name": "AM05", "program": "VASP 6.6.1", "in_general": "The crystal is relaxed with density functional theory in VASP, a plane-wave PAW code, using AM05, a GGA functional, with spin. DFT starts from a learned potential's guess (PET-MAD or PET-OMat) where that lies near the starting structure, and from the starting structure too where the guess goes far. A few collinear magnetic orders are tried wherever a moment survives, and the relaxation keeps the starting symmetry unless such an order lowers it. All this is at 0 K, for perfectly ordered crystals, without zero-point energy, spin–orbit coupling, a Hubbard U or long-range dispersion forces. VASP gives the energies, forces and stresses, and our own optimiser moves the atoms and the cell, with the stress corrected for the finite cutoff."}, "values": {"volume_Å3_per_atom": 14.28, "density_g_per_cm3": 13.84, "formation_energy_eV_per_atom": -0.679, "band_gap_eV": 0.0, "magnetic_order": "none"}, "structure": {"cell": {"a": 3.057}, "sites": [["Ti", "1a", 0, 0, 0], ["Os", "1b", 0.5, 0.5, 0.5]], "relaxed_in": "AM05", "starting_structure": "a measured one from the Crystallography Open Database", "before_relaxation": {"space_group": "Pm-3m", "cell": {"a": 3.08}, "sites": [["Ti", "1a", 0, 0, 0], ["Os", "1b", 0.5, 0.5, 0.5]]}}, "measured": ["Measured at an unlisted temperature: a = 3.080 Å (Russian Metallurgy, page 147, 1971; COD 1537945). The relaxed volume is 2.2% smaller."], "notes_on_the_results": {"notes": ["Relaxed TiOs: space group Pm-3m, 2 atoms in the primitive cell, 14.28 Å³ per atom, 13.84 g/cm³", "Neighbours: Ti has 8 Os at 2.65 Å and 6 Ti at 3.06 Å. Os has 8 Ti at 2.65 Å and 6 Os at 3.06 Å.", "Formation energy: −0.679 eV per atom, from ω-Ti (space group P6/mmm; AM05 puts this form 16 meV per atom lower than hcp Ti) and hcp Os (space group P6_3/mmc).", "Magnetism: no moments. No lower state came from starting with parallel spins.", "Band gap (AM05): none, so it is a metal. Its electrons could fill whole bands, but these overlap the next by at least 1.42 eV. The density of states at the Fermi level, averaged over about 0.1 eV, is 0.19 per eV per atom."]}, "run_times": {"this_calculation": ["VASP, AM05 single point, 3 runs (2 atoms, light settings): from 10 s (1,372 k-points) to 20 s (1,372 k-points, spin-polarised) on 16 vCPUs, summing to 46 s.", "The learned potential PET-OMat, finite-difference Hessian to precondition DFT's relaxation, 2 runs (2 atoms): 8 to 10 s each on 4 vCPUs.", "VASP, AM05 relaxation, 2 runs (2 atoms, 3 steps): 24 s (1,458 k-points) and 41 s (3,456 k-points) on 16 vCPUs (Intel Xeon).", "VASP, AM05 single point with band energies (2 atoms, 1,458 k-points, bands at 140 k-points): 12 s on 16 vCPUs (Intel Xeon).", "Together these used 34 vCPU-minutes."]}}